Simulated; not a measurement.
{"step": "OH* → H* + O*", "face": "Ni₂Al₃(10-11)", "about": "Part of a network of reactions for the thermal atomic layer deposition of Ni2Al3 on itself. The slab was cut from the crystal at rev-vdW-DF2's lattice (a = 4.023, c = 4.895 Å), and is 8.5 Å thick, with its lowest 56% of atoms held and Al outermost. In rev-vdW-DF2 it had the lowest surface energy of 27 endings of 9 low-index faces that aren't polar, each in its smallest cell, at chemical potentials midway between those of the film's equilibria with its two neighbouring solids. In rev-vdW-DF2's tests of this slab with Cl, CO and an adatom, a finer k-mesh than the energies' moved an energy of adsorption by up to 0.01 eV (0.9%), a wider cell (where the site was the same) by 0.01 eV (0.9%), and more held layers by 0.04 eV (2.9%), where the percentages are of those energies' mean size.", "method": "Plane-wave PAW DFT in our DFT code. rev-vdW-DF2 made the structures and vibrations, from starts that learned potentials proposed, and r²SCAN+rVV10, optB88-vdW and RPBE are single points on those structures. optB88-vdW is close kin to rev-vdW-DF2, so their agreement shows little, and RPBE has no dispersion, so it binds large fragments too weakly. A star marks what is adsorbed. Each fragment is alone in its cell on a clean face, where a film that grows is crowded and rough. Energies are electronic, with no zero-point energy unless they say so. The slab is Al60Ni30, with its lowest 50 atoms held, in a cell of 1.21 nm² by 25 Å, with a dipole correction. Its k-mesh is 2×2 shifted for structures and 3×3 for energies, which are extrapolated from a Gaussian smearing of 0.2 eV. Each energy had a search for lower electronic states. rev-vdW-DF2's also tested for a magnet, and the other methods have spin only where it found one. Wavenumbers are with the slab held still, so by the reduced mass the stretch of a bond to one of its atoms is too low, by up to about half where that atom is much the lighter. Reactants and products are each at their lowest found, and apart, from runs that aren't among those timed here. Atoms count as bonded within 1.22 times the sum of their covalent radii plus 0.1 Å, and hollows of different stacking aren't told apart.", "search": "The learned potential PET-MAD began 18 scans and 40 guesses with the bonds half made, and refined the lowest, which it also tried at 24 other places. Another learned potential climbed from 32 copies of the lowest tops. DFT tried 1 of the lowest paths, and a lower one may exist. Moves between sites and conformers are taken to be faster than the step. One calculator jumped between all these structures, which is the likely cause of any warning on its trajectory's energy.", "known_errors": ["Against 15 barriers of small molecules on Ru, Rh, Ir and NiAl, derived from measurements (three are those of functionals that match molecular beams, one of them RPBE), the mean absolute error was 0.41 eV (46% of the mean size) in rev-vdW-DF2, 0.50 (55%) in r²SCAN+rVV10, 0.35 (39%) in optB88-vdW and 0.16 (18%) in RPBE. On average rev-vdW-DF2 put the 7 from the gas 0.56 eV (77%) too low, the 5 splittings on the surface 0.29 eV (31%) too low and the 3 recombinations 0.28 eV (22%) too high. In rev-vdW-DF2, 29 differences between them of over 0.2 eV (0.87 on average) were 58% off, and 86% had the right sign. So rev-vdW-DF2 missed our pass mark (0.2 eV and 25%, with differences under 50% off and 85% right in sign). RPBE met it. Trends between faces are barely tested. No measured case had a halogen, a precursor or a large ligand, or was on Mo or a silicide.", "A random 162 steps were searched again on PET-MAD alone, about three times as hard and from another seed. In rev-vdW-DF2 its top was over 0.1 eV lower (about 14% of a typical barrier) in 24, and that much higher in 11. Only 10 of the lower ones were converged saddles that lead to the products, and those were at most 0.5 eV lower.", "As a test of the program alone, VASP made r²SCAN+rVV10 single points on the same structures for 1099 steps of smaller fragments without spin. Its barriers differed from our DFT code's by a mean 0.004 eV (0.6% of their mean size), and by at most 0.03."], "outcome": "The top is a saddle that was converged on DFT's forces, with a negative curvature along its mode. DFT relaxations from its two sides gave the structures before and after it. Those could stop at 0.05 eV/Å, so either may be a shelf and no true minimum.", "top_above_the_reactants_eV": {"rev-vdW-DF2": 0.83, "r²SCAN+rVV10": 0.86, "optB88-vdW": 0.82, "RPBE": 1.0, "range": "0.18 eV, 21% of their mean size (0.04 eV without RPBE)"}, "reaction_energy_eV": {"rev-vdW-DF2": -0.77, "r²SCAN+rVV10": -0.81, "optB88-vdW": -0.87, "RPBE": -0.6, "range": "0.27 eV, 35% of their mean size (0.10 eV without RPBE)", "signs": "agree"}, "rates": {"about": "By transition-state theory, at kT/h over the highest in free energy of the top and the two sides, with no tunnelling, diffusion or count of equivalent paths. Where two fragments meet, a constant is per site, and is to be multiplied by both coverages. The adsorbate's atoms vibrate harmonically on a rigid slab, with imaginary modes and those under 50 cm⁻¹ raised to that, which understates the entropy of what is loosely bound.", "°C": [200, 300, 400], "forward": {"rev-vdW-DF2_zero_point_change_to_the_top_eV": -0.18, "rev-vdW-DF2_prefactor_over_the_top_at_300_°C_per_s": "4.6e+12", "log10_rate_constant_per_s": {"rev-vdW-DF2": [5.7, 6.9, 7.8], "r²SCAN+rVV10": [5.4, 6.7, 7.6], "optB88-vdW": [5.9, 7.1, 7.9], "RPBE": [3.9, 5.4, 6.6], "range": [2.0, 1.7, 1.3], "range_without_RPBE": [0.5, 0.4, 0.3]}}, "backward": {"rev-vdW-DF2_zero_point_change_to_the_top_eV": -0.06, "rev-vdW-DF2_prefactor_over_the_top_at_300_°C_per_s": "7.5e+12", "log10_rate_constant_per_s": {"rev-vdW-DF2": [-3.6, -0.7, 1.4], "r²SCAN+rVV10": [-4.3, -1.3, 0.9], "optB88-vdW": [-4.5, -1.4, 0.7], "RPBE": [-3.6, -0.7, 1.4], "range": [0.9, 0.7, 0.7], "range_without_RPBE": [0.9, 0.7, 0.7]}}}, "in_rev-vdW-DF2": {"apart": {"OH*": "O to 2 Al", "H*": "H to 1 Al", "O*": "O to 3 Al"}, "along_the_path": {"before": {"eV_against_the_top_on_the_structures_mesh": -0.53, "parting_O1–H2_Å": 0.98, "bonded": "O to 2 Al"}, "top": {"eV_against_the_top_on_the_structures_mesh": 0.0, "parting_O1–H2_Å": 1.35, "bonded": "O to 2 Al; H to 1 Al"}, "after": {"eV_against_the_top_on_the_structures_mesh": -0.69, "parting_O1–H2_Å": 2.38, "bonded": "O to 2 Al; H to 2 Al"}}, "at_the_top": {"bonds_to_the_slab_Å": {"O1–Al(s)": [1.8, 1.84], "H2–Al(s)": [2.0]}, "bader_charge_e": -1.92, "bader_charges_e": {"O1": -1.54, "H2": -0.38}, "work_function_eV": {"clean": 3.87, "with_it": 3.99}, "largest_move_of_a_slab_atom_Å": 0.21, "wavenumbers_cm-1": "1355i 259 456 512 742 878", "structure_Å": "O1 0.00 0.00 1.20; H2 -0.32 1.30 1.06; Al(s) 1.46 -0.11 0.08; Al(s) -1.20 -0.71 0.06; Al(s) 0.64 2.71 0.02"}}, "run_times": ["a search for a fragment's poses with the learned potential PET-MAD (92 atoms): 137 s on 16 vCPUs (Intel Xeon).", "a search for a step's saddles with the learned potential PET-MAD (92 atoms): 681 s on 16 vCPUs (AMD EPYC).", "rev-vdW-DF2 search for a saddle and its ends in our DFT code, with the learned potential PET-MAD choosing the steps (92 atoms): 1,110 s on 16 vCPUs (Intel Xeon).", "rev-vdW-DF2 relaxation of a slab in our DFT code (90 atoms): 31 s on 16 vCPUs (AMD EPYC).", "rev-vdW-DF2 single point on a slab in our DFT code, with a search for lower electronic states, 3 runs (90 to 92 atoms): 43 to 650 s each on 16 vCPUs (AMD EPYC, Intel Xeon).", "r²SCAN+rVV10 single point on a slab in our DFT code, with a search for lower electronic states, 2 runs (90 to 92 atoms): 135 to 170 s each on 16 vCPUs (AMD EPYC, Intel Xeon).", "optB88-vdW single point on a slab in our DFT code, with a search for lower electronic states, 2 runs (90 to 92 atoms): 32 to 48 s each on 16 vCPUs (AMD EPYC).", "RPBE single point on a slab in our DFT code, with a search for lower electronic states, 2 runs (90 to 92 atoms): 36 to 42 s each on 16 vCPUs (AMD EPYC).", "searches for saddles and their ends with a learned potential, and not DFT (92 atoms): 7 s on one shared H100.", "rev-vdW-DF2 force constants of an adsorbate by finite differences in our DFT code (92 atoms): 210 s on 16 vCPUs (AMD EPYC)."]}